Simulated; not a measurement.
{"formula": "SrCuNi2F8", "space_group": "Cmmm", "property": "magnetic ground state among collinear orders", "method": {"name": "r²SCAN+U (U = 2.4 eV on Ni)", "program": "dft", "known_error": "On oxides and halides with a U in our tests, it told rightly whether a magnet has a net moment or is an antiferromagnet in 158 of 184, missed measured ordered moments by 0.3 μB on average, and gave an order to 10 of 11 that really have none. Its competing phases and elements may have used any of our builds. Put on one zero, their energies agreed within 0.13 meV per atom in nine of ten, but about one magnetic run in fifty ended in another state."}, "notes": ["The moments are spins alone, and a site's is that within a sphere whose radius is about 0.4 of its atom's shortest bond.", "A label such as F2 counts that element's sites, in the structure's order."], "caution": "Some of these results are doubtful; see the notes after them.", "structure": {"cell": {"a": 6.753, "b": 7.203, "c": 6.486}, "sites": [["Sr", "2a", 0, 0, 0], ["Cu", "2d", 0, 0, 0.5], ["Ni", "4l", 0, 0.5, 0.2667], ["F", "4i", 0, 0.3326, 0], ["F", "4j", 0, 0.3169, 0.5], ["F", "8o", 0.2044, 0, 0.2913]], "relaxed_in": "r²SCAN+U (U = 2.4 eV on Ni)", "starting_structure": "a calculated one from the Alexandria database"}, "values": {"magnetic_order": "antiferromagnetic", "kind_of_order_is_decided_in_this_method": true, "net_moment_μB_per_formula_unit": 0.0, "site_moments_μB": {"Cu": [0.78, -0.78], "Ni": [1.74, -1.74], "F2": [0.07, -0.07]}, "list_of_orders": [{"order": "the ground state's order (spins opposed in none of the Ni–Ni pairs at 3.03 Å, all at 3.48 Å, all of the Cu–Ni pairs at 3.70 Å and none at 3.90 Å)", "energy_meV_per_magnetic_atom": -30}, {"order": "spins opposed in none of the Ni–Ni pairs at 3.03 Å, all at 3.48 Å, all of the Cu–Ni pairs at 3.70 Å and all at 3.90 Å", "energy_meV_per_magnetic_atom": -28}, {"order": "spins opposed in none of the Ni–Ni pairs at 3.03 Å, none at 3.48 Å, all of the Cu–Ni pairs at 3.70 Å and none at 3.90 Å", "energy_meV_per_magnetic_atom": -27}, {"order": "Cu opposed to Ni (spins opposed in none of the Ni–Ni pairs at 3.03 Å, none at 3.48 Å, all of the Cu–Ni pairs at 3.70 Å and all at 3.90 Å)", "energy_meV_per_magnetic_atom": -25}, {"order": "spins opposed in all of the Ni–Ni pairs at 3.03 Å, all at 3.48 Å, half of the Cu–Ni pairs at 3.70 Å and half at 3.90 Å", "energy_meV_per_magnetic_atom": -14.7}, {"order": "parallel spins", "energy_meV_per_magnetic_atom": 0}]}, "ground_state": {"method": "r²SCAN+U", "program": "dft", "energy_above_hull_meV_per_atom": 98}, "notes_on_the_results": {"notes": ["By their coarse meshes of k-points, the list's energies can be several meV off.", "Spins are parallel out to 3.03 Å, and opposed in all of the Ni–Ni pairs at 3.46 Å and in all of the Cu–Ni pairs at 3.70 Å. The pairs that F bridges at over 140° are Cu–F–Ni at 3.70 Å (140°), all opposed.", "This is the lowest state found from 17 collinear starts. The list's distances and energies, per Cu or Ni atom, are from rougher runs with fewer k-points, on the structure relaxed from parallel spins. With the two compared states relaxed and with the full k-points, this state lies 30 meV per Cu or Ni atom below parallel spins. The list leaves out further states, from −16.0 up.", "The crystal has moments on Cu, which has no U, and in our tests on such compounds the gap in r²SCAN+U was typically a third of HSE06's."]}}